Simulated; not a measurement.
{"formula": "YRhIr", "space_group": "Imma", "property": "relaxed structure and formation energy", "method": {"name": "r²SCAN", "program": "dft", "known_error": "On alloys and other crystals with few anions or none in our tests, it missed measured formation enthalpies by 0.05 eV per atom and volumes by 1.5% on average. Its competing phases and elements may have used any of our builds. Put on one zero, their energies agreed within 0.13 meV per atom in nine of ten, but about one magnetic run in fifty ended in another state."}, "notes": ["A learned potential took the relaxation's first steps, and DFT finished it. No distortion of lower symmetry was looked for, except any that an order of spins or orbitals brings, so the crystal may be unstable against one.", "The values with spin–orbit coupling rest on a further run, with no atom moved. All the others leave it out.", "The hull is built from a list of measured and predicted phases of these elements, in the same method. Most of those were relaxed by a learned potential and then loosely by DFT, which in a few left the potential's cell as it was.", "In our tests the cohesive energies of 22 transition metals missed by 0.4 eV per atom on average, and a compound carries its elements' errors in proportion.", "The states at the Fermi level are averaged over about 0.1 eV.", "The formation energy is relative to hcp Y (ferromagnetic in r²SCAN, unlike the real metal; the moments lower that metal by about 40 meV per Y atom), fcc Rh and fcc Ir.", "Our list of phases has no other structure of this formula, so none was compared."], "values": {"formation_energy_eV_per_atom": -0.83, "energy_above_hull_meV_per_atom": 0, "cohesive_energy_eV_per_atom": 6.39, "band_gap_eV": 0.0, "states_at_fermi_level_per_eV_per_atom": 0.49, "unenhanced_sommerfeld_coefficient_mJ_per_K2_per_mol_of_atoms": 1.16, "density_g_per_cm3": 12.01, "volume_Å3_per_atom": 17.7, "magnetic_order": "none", "formation_energy_with_spin_orbit_eV_per_atom": -0.835, "band_gap_with_spin_orbit_eV": 0.0, "states_at_fermi_level_with_spin_orbit_per_eV_per_atom": 0.57, "dimensions_of_bonding": 3, "is_polar": false, "nearest_neighbours_Å": {"Rh–Rh": 2.65, "Ir–Ir": 2.66, "Y–Rh": 3.11}, "neighbours": {"Y": "6 Rh (4 at 3.11 and 2 at 3.13 Å), 6 Ir (4 at 3.11 and 2 at 3.12 Å) and 4 Y (2 at 3.24 and 2 at 3.27 Å)", "Rh": "2 Rh at 2.65 Å, 4 Ir at 2.66 Å and 6 Y (4 at 3.11 and 2 at 3.13 Å) [icosahedron]", "Ir": "2 Ir at 2.66 Å, 4 Rh at 2.66 Å and 6 Y (4 at 3.11 and 2 at 3.12 Å) [icosahedron]"}, "lowest_mixture_of_other_formulas": [{"formula": "Y2RhIr3", "space_group": "R-3m", "share_of_atoms": 0.5, "formation_energy_eV_per_atom": -0.854, "structure_is_from": "Alexandria"}, {"formula": "Y2Rh3Ir", "space_group": "R-3m", "share_of_atoms": 0.5, "formation_energy_eV_per_atom": -0.803, "structure_is_from": "Alexandria"}], "energy_above_that_mixture_meV_per_atom": -2}, "structure": {"cell": {"a": 5.313, "b": 5.303, "c": 7.538}, "sites": [["Y", "4e", 0, 0.25, 0.6239], ["Rh", "4a", 0, 0, 0], ["Ir", "4c", 0.25, 0.25, 0.25]], "relaxed_in": "r²SCAN", "before_relaxation": {"source": "a calculated one from the Alexandria database", "space_group": "Imma", "cell": {"a": 5.339, "b": 5.358, "c": 7.597}, "sites": [["Y", "4e", 0, 0.25, 0.6238], ["Rh", "4a", 0, 0, 0], ["Ir", "4c", 0.25, 0.25, 0.25]]}}, "notes_on_the_results": {"notes": ["The relaxed crystal is itself among the listed phases, one from Alexandria.", "No lower state came from starting with parallel or opposed spins."]}, "run_times": {"relaxation_and_ground_state": ["The learned potential PET-MAD, first guess at the structure, which DFT may not use (6 atoms): 12 s on 4 vCPUs (Intel Xeon).", "r²SCAN single point, 11 runs: from 7 s (6 atoms, 384 k-points, light settings) to 29 s (12 atoms, 150 k-points, spin-polarised, light settings) on 4 vCPUs (AMD EPYC), summing to 2.5 min.", "r²SCAN single point, 2 runs (12 atoms, 192 k-points, spin-polarised, light settings): 10 to 16 s each on 16 vCPUs (AMD EPYC).", "r²SCAN relaxation (6 atoms, 7×7×7 k-mesh, 5 steps): 15 s on 4 vCPUs (AMD EPYC).", "r²SCAN single point with band energies (6 atoms, 432 k-points, bands at 322 k-points): 8 s on 16 vCPUs (AMD EPYC).", "r²SCAN single point with density of states (6 atoms, 6×6×6 k-mesh, 12×12×12 k-mesh for the density of states): 15 s on 4 vCPUs (AMD EPYC).", "r²SCAN+SOC single point with density of states (6 atoms, 6×6×6 k-mesh, 12×12×12 k-mesh for the density of states): 18 s on 16 vCPUs (AMD EPYC).", "Together these used 26 vCPU-minutes."]}}